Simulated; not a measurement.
{"material": "amorphous SiO₂/largely crystalline HfO₂ with an oxide layer of 75% Ce and 25% Eu", "family": "dipole layers between amorphous silica and largely crystalline hafnia", "design": {"dopant": "Eu", "codopant": "Ce", "share": 75}, "added_cations_1e14_per_cm2": {"Ce": 5.44, "Eu": 1.81}, "method": "Learned potentials made this structure. NEP89 quenched the two films, and PET-MAD relaxed them, and then, with every mass set to 25 u, melted the middle of the stack at 5000 K, held it at 3200 K for 4.5 ps, cooled it to 1400 K in 9 ps and then to 100 K, and relaxed it. r²SCAN in VASP at 420 eV (PAW, Γ point, dipole correction) then relaxed it for up to 12 steps, towards 0.12 eV/Å. Atoms tagged 0 stayed where the potentials put them, and those tagged 2 moved as one body. A threshold shift is the vacuum step of a blank, which is the same stack with a layer of HfO₂, less this stack's. The learned potential is poor for open 4f shells, so it melted Y in place of Eu, and only the DFT relaxation tells the two apart. There Eu is trivalent, with its 4f electrons held in the core, so their levels are left out of the gap. Our DFT code has no PAW file of Eu, Gd or Yb with 4f in the core, so VASP calculated these cells. The undoped ones are our DFT code's.", "check_against_measurements": "This method missed its check: for six elements, differences between mean shifts were 0.32 V off, where 0.25 was allowed and predicting no change gives 0.44. That supports a large change's direction, and not its size. The other quantities are unchecked. No measured shift was compared for Ce. No measured shift was compared for Eu.", "limits": "There is no silicon channel, gate metal or fixed charge, and the layer was put at the interface by hand. The potentials have no explicit long-range electrostatics. PET-MAD's energies favour large dipoles more than r²SCAN's do, so it probably exaggerates differences between layers. The slab's free faces can set its gap. The melt's height is fixed by an assumed volume for each oxide, which the added thickness mostly repeats.", "note": "This is one small glass. Its step scatters from glass to glass by 0.6 to 1.2 V, depending on the layer, so only the mean of many is a prediction. A state's shares are of its weight inside VASP's PAW spheres, and another division would give other shares.", "zero_of_the_shifts": "The blank only adds HfO₂ to HfO₂, which should shift nothing, yet its vacuum step lies 0.26 ± 0.05 V from that of the stack with no layer, for an unknown cause. So the zero of these shifts is unsure by about that much, and those from the blank were mostly more negative than the measured ones.", "threshold_shift_of_all_cells_V": {"mean": -0.483, "standard_error": 0.062, "cells": 123, "mean_from_the_stack_with_no_layer": -0.203}, "r2SCAN": {"vacuum_step_hafnia_less_silica_eV": -0.263, "slab_gap_eV": 0.553, "highest_filled_state_shares": {"Si": 0.0, "O": 0.93, "Hf": 0.06, "Ce": 0.01, "Eu": 0.0}, "lowest_empty_state_shares": {"Si": 0.0, "O": 0.01, "Hf": 0.0, "Ce": 0.99, "Eu": 0.0}, "threshold_shift_V": -0.589, "largest_force_left_eV_per_angstrom": 0.551, "dopants": {"Ce": {"effective_coordination_number": 5.21, "oxygen_bond_angstrom": 2.237, "share_of_its_oxygens_on_Si": 0.23, "share_of_its_oxygens_on_Hf": 0.62}, "Eu": {"effective_coordination_number": 4.59, "oxygen_bond_angstrom": 2.286, "share_of_its_oxygens_on_Si": 0.4, "share_of_its_oxygens_on_Hf": 0.3}}, "Si_O_Si_bridges": 44, "oxygens_on_one_Si": 8, "O_O_bonds": 0}, "structure_from_the_learned_potentials": {"cell_angstrom": [10.5, 10.5, 29.0], "elements": "Si O Si O O O O O O Si O O O O Si Si O Si O Si O O O O Si O Si Si O O Si O O Si Si Si O O O Si O Si O O O Si Si Si Si O O O O O O O O O O O Si Si O O Si O O Si O O O O O O O Hf Hf O O Hf O O O Hf O O Hf O Hf O O Hf O Hf O O Hf Hf O O Hf O O Hf O O O O Hf Hf Hf O O O O O Hf O Hf O O O O O O O O Hf Hf O O O Hf Hf Hf O O O O O O Hf Hf O Ce O O Ce O O Ce O Ce Ce O O O Eu O O O Eu O Ce O O O", "tags": "00010100001101010001111001111001111101100101001000011001000111011110001111212111112121212121211111221211212122221112212222211211122122121222122211111111111111111111111", "positions_angstrom": [[9.522, 5.212, 6.224], [1.116, 10.161, 7.434], [8.882, 2.516, 6.217], [0.579, 1.275, 13.894], [2.77, 6.05, 5.391], [8.476, 5.795, 12.287], [8.828, 3.955, 5.44], [6.67, 3.954, 8.79], [2.35, 8.626, 5.509], [1.227, 9.735, 5.844], [2.258, 6.773, 11.702], [2.964, 1.496, 18.228], [7.623, 1.512, 5.95], [4.447, 8.221, 9.924], [9.323, 7.994, 6.163], [3.486, 4.506, 8.937], [2.025, 3.406, 5.129], [4.542, 7.228, 8.674], [2.175, 1.933, 7.179], [2.199, 1.444, 13.619], [8.56, 0.857, 10.427], [0.151, 1.286, 8.928], [9.222, 3.347, 12.765], [5.944, 7.46, 7.856], [6.15, 8.318, 6.476], [6.479, 9.744, 10.552], [1.395, 5.85, 10.678], [9.99, 7.836, 9.267], [2.695, 0.557, 9.508], [8.635, 5.38, 7.591], [1.447, 2.0, 5.722], [8.782, 7.318, 10.237], [6.184, 1.991, 10.634], [8.885, 7.311, 11.875], [9.294, 4.483, 11.656], [2.752, 0.12, 11.086], [1.71, 0.561, 5.001], [4.241, 3.132, 9.304], [5.428, 7.979, 12.449], [3.375, 7.465, 5.959], [9.518, 6.581, 5.381], [7.052, 0.678, 11.051], [7.717, 8.217, 6.056], [4.508, 5.719, 9.207], [3.365, 7.484, 7.585], [2.111, 4.739, 6.105], [1.551, 8.085, 12.352], [8.258, 4.146, 8.566], [6.875, 0.624, 7.116], [3.033, 4.495, 7.4], [9.944, 7.774, 7.669], [4.645, 7.23, 15.607], [0.309, 5.056, 11.537], [5.924, 9.937, 6.568], [8.842, 2.826, 7.815], [10.009, 9.418, 9.596], [4.935, 7.755, 5.504], [0.576, 4.932, 6.603], [10.242, 9.147, 5.475], [1.732, 9.39, 11.376], [9.33, 0.302, 9.092], [5.776, 2.666, 9.218], [5.98, 1.523, 8.108], [0.774, 6.923, 9.623], [5.2, 8.916, 11.192], [8.848, 4.212, 10.09], [10.402, 7.873, 12.274], [1.67, 0.915, 8.332], [10.326, 1.927, 5.845], [8.086, 10.448, 7.961], [2.227, 4.714, 9.906], [1.909, 8.428, 13.849], [10.201, 6.808, 18.203], [1.44, 1.347, 20.305], [1.401, 4.86, 23.994], [1.321, 0.104, 18.466], [8.406, 6.305, 22.464], [10.112, 1.402, 18.387], [8.384, 9.209, 20.217], [10.049, 7.974, 19.897], [2.887, 4.172, 18.151], [1.388, 3.928, 20.134], [6.649, 2.47, 21.988], [10.105, 2.869, 19.873], [1.394, 2.417, 23.931], [1.475, 7.088, 16.171], [3.15, 3.713, 23.57], [8.501, 6.907, 16.078], [6.651, 3.72, 23.575], [5.832, 9.555, 14.974], [4.904, 10.111, 23.991], [3.081, 2.758, 19.858], [10.148, 7.712, 21.973], [3.24, 8.103, 19.845], [8.37, 1.356, 20.384], [1.288, 6.602, 20.334], [8.407, 0.161, 18.798], [4.972, 0.205, 18.53], [6.654, 10.44, 22.177], [8.407, 10.117, 23.988], [6.75, 2.964, 19.974], [3.154, 5.184, 22.179], [10.076, 4.352, 18.369], [6.69, 8.009, 19.837], [10.15, 10.439, 22.167], [4.858, 3.874, 19.878], [3.149, 2.462, 21.983], [9.921, 9.376, 18.241], [4.904, 1.054, 22.468], [10.154, 8.966, 23.557], [1.402, 1.051, 22.456], [10.142, 2.466, 21.977], [8.435, 3.854, 20.342], [1.421, 9.12, 19.846], [8.422, 6.687, 20.248], [8.402, 2.424, 23.94], [4.904, 6.302, 22.467], [6.72, 6.816, 18.186], [3.155, 8.965, 23.561], [6.664, 7.718, 21.982], [3.157, 7.711, 21.978], [3.156, 10.436, 22.17], [4.898, 4.863, 23.999], [1.361, 9.831, 16.556], [4.952, 9.194, 20.053], [1.403, 7.669, 23.926], [4.874, 1.354, 20.204], [1.301, 5.418, 18.698], [8.457, 5.607, 17.708], [8.413, 7.674, 23.939], [6.653, 5.19, 22.185], [6.7, 9.628, 18.3], [8.402, 1.058, 22.462], [1.403, 6.297, 22.46], [6.659, 2.957, 16.674], [4.897, 2.42, 23.944], [6.927, 1.714, 18.31], [4.909, 7.67, 23.937], [8.403, 4.868, 23.995], [10.152, 5.184, 22.174], [4.941, 6.668, 20.269], [6.659, 8.967, 23.567], [10.149, 3.714, 23.566], [1.405, 10.111, 23.981], [9.441, 10.294, 13.064], [3.029, 6.751, 18.378], [9.212, 9.782, 14.884], [10.279, 8.182, 16.235], [6.885, 4.289, 18.312], [4.231, 10.197, 11.585], [4.891, 5.488, 18.243], [3.194, 0.397, 14.431], [2.968, 2.864, 16.243], [5.554, 0.865, 14.341], [2.915, 2.843, 14.06], [8.314, 4.174, 16.225], [5.024, 4.103, 16.41], [9.605, 2.933, 14.882], [8.052, 8.339, 12.772], [7.447, 1.948, 15.117], [5.087, 1.4, 16.492], [6.468, 7.632, 14.341], [2.334, 1.375, 11.985], [3.12, 8.572, 15.759], [1.008, 3.166, 16.051], [3.421, 9.457, 18.109], [7.255, 0.639, 12.649]]}, "structure_after_r2SCAN": {"cell_angstrom": [10.5, 10.5, 29.0], "elements": "Si O Si O O O O O O Si O O O O Si Si O Si O Si O O O O Si O Si Si O O Si O O Si Si Si O O O Si O Si O O O Si Si Si Si O O O O O O O O O O O Si Si O O Si O O Si O O O O O O O Hf Hf O O Hf O O O Hf O O Hf O Hf O O Hf O Hf O O Hf Hf O O Hf O O Hf O O O O Hf Hf Hf O O O O O Hf O Hf O O O O O O O O Hf Hf O O O Hf Hf Hf O O O O O O Hf Hf O Ce O O Ce O O Ce O Ce Ce O O O Eu O O O Eu O Ce O O O", "tags": "00010100001101010001111001111001111101100101001000011001000111011110001111212111112121212121211111221211212122221112212222211211122122121222122211111111111111111111111", "positions_angstrom": [[9.522, 5.212, 6.224], [1.116, 10.161, 7.434], [8.882, 2.516, 6.217], [0.492, 1.409, 13.678], [2.77, 6.05, 5.391], [8.465, 5.86, 12.23], [8.828, 3.955, 5.44], [6.67, 3.954, 8.79], [2.35, 8.626, 5.509], [1.227, 9.735, 5.844], [2.141, 6.788, 11.832], [2.674, 2.481, 17.814], [7.623, 1.512, 5.95], [4.424, 8.246, 9.902], [9.323, 7.994, 6.163], [3.459, 4.531, 8.946], [2.025, 3.406, 5.129], [4.542, 7.228, 8.674], [2.175, 1.933, 7.179], [2.098, 1.541, 13.407], [8.52, 0.908, 10.371], [0.16, 1.288, 8.944], [9.044, 3.326, 12.655], [5.944, 7.46, 7.856], [6.15, 8.318, 6.476], [6.45, 9.801, 10.472], [1.349, 5.85, 10.75], [9.93, 7.838, 9.274], [2.738, 0.49, 9.428], [8.635, 5.38, 7.591], [1.447, 2.0, 5.722], [8.643, 7.386, 10.174], [6.125, 2.041, 10.618], [8.773, 7.396, 11.819], [9.242, 4.518, 11.632], [2.733, 0.114, 11.011], [1.71, 0.561, 5.001], [4.203, 3.142, 9.276], [5.397, 8.105, 12.419], [3.375, 7.465, 5.959], [9.518, 6.581, 5.381], [6.999, 0.733, 10.988], [7.717, 8.217, 6.056], [4.509, 5.724, 9.207], [3.365, 7.484, 7.585], [2.111, 4.739, 6.105], [1.41, 8.144, 12.362], [8.258, 4.146, 8.566], [6.875, 0.624, 7.116], [3.033, 4.495, 7.4], [9.944, 7.774, 7.669], [4.377, 7.625, 15.592], [0.296, 4.982, 11.584], [5.924, 9.937, 6.568], [8.842, 2.826, 7.815], [9.988, 9.434, 9.604], [4.935, 7.755, 5.504], [0.576, 4.932, 6.603], [10.242, 9.147, 5.475], [1.785, 9.353, 11.34], [9.326, 0.311, 9.065], [5.739, 2.692, 9.186], [5.98, 1.523, 8.108], [0.68, 6.891, 9.681], [5.174, 8.992, 11.137], [8.862, 4.265, 10.057], [10.305, 7.946, 12.089], [1.67, 0.915, 8.332], [10.326, 1.927, 5.845], [8.086, 10.448, 7.961], [2.227, 4.775, 9.939], [1.502, 8.608, 13.864], [9.736, 7.62, 17.946], [1.094, 2.41, 19.81], [1.121, 5.997, 23.527], [1.075, 1.037, 17.979], [8.126, 7.442, 21.996], [9.83, 2.298, 17.831], [8.114, 10.26, 19.83], [9.752, 8.972, 19.475], [2.664, 5.178, 17.649], [1.137, 4.966, 19.65], [6.37, 3.606, 21.521], [9.927, 3.824, 19.329], [1.115, 3.553, 23.464], [1.112, 7.475, 16.225], [2.87, 4.849, 23.103], [8.249, 7.412, 15.726], [6.371, 4.856, 23.107], [5.56, 9.999, 14.921], [4.624, 11.247, 23.523], [2.8, 3.825, 19.397], [9.868, 8.849, 21.506], [2.981, 9.148, 19.438], [8.135, 2.468, 19.896], [1.055, 7.682, 19.84], [8.12, 1.102, 18.398], [4.724, 1.179, 18.16], [6.374, 11.576, 21.71], [8.127, 11.254, 23.521], [6.43, 3.953, 19.476], [2.874, 6.32, 21.711], [10.051, 5.164, 17.717], [6.427, 8.977, 19.403], [9.871, 11.575, 21.7], [4.585, 4.908, 19.443], [2.869, 3.599, 21.515], [9.573, 10.255, 17.783], [4.624, 2.19, 22.001], [9.874, 10.102, 23.089], [1.122, 2.187, 21.988], [9.863, 3.603, 21.509], [8.188, 4.947, 19.41], [1.133, 10.173, 19.392], [8.113, 7.769, 19.937], [8.123, 3.561, 23.473], [4.624, 7.438, 22.0], [6.556, 7.657, 17.844], [2.876, 10.101, 23.093], [6.384, 8.854, 21.514], [2.878, 8.847, 21.511], [2.876, 11.572, 21.703], [4.618, 5.999, 23.531], [1.082, 10.382, 16.252], [4.685, 10.248, 19.657], [1.124, 8.806, 23.459], [4.624, 2.425, 19.769], [1.073, 6.491, 18.155], [8.237, 6.125, 17.406], [8.134, 8.81, 23.472], [6.373, 6.326, 21.718], [6.436, 10.544, 17.895], [8.122, 2.194, 21.995], [1.123, 7.433, 21.992], [6.308, 3.679, 16.183], [4.617, 3.556, 23.477], [6.561, 2.584, 17.913], [4.629, 8.806, 23.47], [8.124, 6.004, 23.528], [9.873, 6.32, 21.707], [4.665, 7.74, 19.814], [6.379, 10.104, 23.099], [9.87, 4.85, 23.099], [1.125, 11.247, 23.514], [9.406, 10.499, 12.83], [2.831, 7.841, 17.933], [8.899, 10.46, 14.716], [9.964, 8.769, 15.963], [6.422, 5.117, 17.705], [4.229, 10.297, 11.523], [4.646, 6.501, 17.731], [3.03, 0.404, 14.14], [2.835, 3.76, 15.795], [5.275, 1.273, 14.101], [2.974, 2.859, 13.754], [8.115, 4.608, 15.93], [4.759, 4.863, 15.698], [9.348, 3.036, 14.83], [8.038, 8.486, 12.74], [7.034, 2.425, 14.781], [4.722, 2.152, 16.115], [6.325, 8.022, 14.436], [2.183, 1.402, 11.769], [2.889, 9.114, 15.719], [0.888, 3.625, 15.498], [3.148, 10.463, 17.708], [7.222, 0.708, 12.577]]}, "run_times": ["melt and quench of 2 cells with the learned potential PET-MAD, 64 runs (167 atoms): 2,068 to 5,262 s each on 4 vCPUs (AMD EPYC, Intel Xeon).", "r²SCAN relaxation in VASP, 128 runs (167 atoms): 1,281 to 13,931 s each on 16 vCPUs (AMD EPYC, Intel Xeon).", "HSE06 single point in VASP, 4 runs (167 atoms): 1,666 to 3,541 s each on 16 vCPUs (AMD EPYC, Intel Xeon)."]}